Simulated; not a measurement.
{"formula": "VCu4Au5", "space_group": "P4/mmm", "property": "Bader charges", "method": {"name": "r²SCAN, with Bader's analysis of the density", "program": "our DFT code", "known_error": "In our tests on over 100 crystals, our DFT code's and VASP's mean charges of an element differed by 0.01 e in the median, and by about 0.3 e at most, in perchlorates, where our DFT code's match a calculation with all the electrons."}, "notes": ["Sites are numbered by element in the order of the structure's list, and are given only where an element's atoms differ by 0.05 e or more.", "A Bader charge is not an oxidation state: in a salt it's usually smaller, and in an alloy it also counts how the atoms share the space.", "Our own script averages the atoms' charges, and gives any maximum of the density on a bond between two like atoms of a non-metal or metalloid to those atoms.", "Electrons between the atoms, as in an electride, count as an atom's unless the density has a maximum there.", "The values leave out spin–orbit coupling.", "The remaining notes are on the crystal's structure and ground state.", "r²SCAN can give a metal moments that are too large, or that the real one lacks, and can choose the wrong order."], "values": {"mean_charges_e": {"V": 1.11, "Cu": 0.35, "Au": -0.5}, "charges_of_unlike_sites_e": {"Au1": -0.37, "Au2": -0.71, "Au3": -0.37}, "mean_basin_volumes_Å3": {"V": 11.0, "Cu": 11.0, "Au": 18.7}}, "structure": {"cell": {"a": 2.895, "c": 17.701}, "sites": [["V", "1a", 0, 0, 0], ["Cu", "2g", 0, 0, 0.207], ["Cu", "2g", 0, 0, 0.4021], ["Au", "1d", 0.5, 0.5, 0.5], ["Au", "2h", 0.5, 0.5, 0.1076], ["Au", "2h", 0.5, 0.5, 0.3039]], "relaxed_in": "r²SCAN", "starting_structure": "a calculated one from the Alexandria database"}, "ground_state": {"method": "r²SCAN", "program": "our DFT code", "energy_above_hull_meV_per_atom": 16, "magnetic_order": "antiferromagnetic"}, "run_times": {"this_property": ["Our DFT code, r²SCAN single point with Bader charges (20 atoms, 288 k-points, spin-polarised): 40 s on 16 vCPUs (AMD EPYC)."]}}